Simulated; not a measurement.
{"formula": "BaIrF6", "space_group": "R-3", "property": "dielectric response", "method": {"name": "r²SCAN finite displacements for the vibrations and the Born charges, by forces and Berry phases, and HSE06 perturbation theory for the electronic permittivity, at 0 K, in its magnetic order and averaged over that order's domains", "program": "dft", "known_error": "In our tests of this method on magnetic insulators in which HSE06 gave a value, most of them with a U, the electronic permittivity was typically 5% from the measured one (12 crystals, whose mean errors reached 10%), and the static one typically 7% (15, many measured at room temperature, whose mean errors reached 21%), but no tested crystal had a moment on a 4d or 5d metal."}, "notes": ["Perturbation theory here doesn't take r²SCAN with spin, so the electronic permittivity is HSE06's, on the same structure.", "The indices and the reflectance, at normal incidence, hold well below the gap and above the vibrations, and the polarisability is by Clausius and Mossotti's relation. A single permittivity is a mean over directions, and the single index and the reflectance follow from the mean electronic permittivity. The principal indices are listed lowest first, and the birefringence is their spread.", "Tensors have x along a and y in the plane of a and b, and a Born tensor is that of the atom at its site's listed position, with a row for each direction of the field.", "The listed frequencies are harmonic, at Γ and transverse, with each degenerate set given once. Stability away from Γ wasn't calculated.", "The values leave out spin–orbit coupling.", "The remaining notes are on the crystal's structure and ground state.", "With spin–orbit coupling a gap in r²SCAN is usually too narrow, so it needn't be nearer the real one than the gap without.", "The magnetic orders were compared without spin–orbit coupling, which is strong on Ir, and can change which is lowest.", "r²SCAN can choose the wrong magnetic order, or give one to a crystal that really has none."], "caution": "Some of these results are doubtful; see the notes after them.", "structure": {"cell": {"a": 7.387, "c": 7.267}, "sites": [["Ba", "3a", 0, 0, 0], ["Ir", "3b", 0, 0, 0.5], ["F", "18f", 0.068, 0.2318, 0.6664]], "relaxed_in": "r²SCAN", "starting_structure": "a measured one from the Crystallography Open Database"}, "values": {"static_permittivity": 7.53, "electronic_permittivity": 2.6, "ionic_permittivity": 4.93, "refractive_index": 1.61, "principal_refractive_indices": [1.591, 1.591, 1.652], "birefringence": 0.062, "reflectance_below_the_gap": 0.055, "electronic_polarisability_Å3_per_formula_unit": 9.49, "static_permittivity_tensor": [[7.55, 0, 0], [0, 7.55, 0], [0, 0, 7.49]], "electronic_permittivity_tensor": [[2.53, 0, 0], [0, 2.53, 0], [0, 0, 2.73]], "born_charges_e": [{"site": "Ba", "mean": 2.88, "tensor": [[2.82, -0.12, 0], [0.12, 2.82, 0], [0, 0, 2.99]]}, {"site": "Ir", "mean": 3.47, "tensor": [[3.24, 0.13, 0], [-0.13, 3.24, 0], [0, 0, 3.95]]}, {"site": "F", "mean": -1.06, "tensor": [[-0.53, 0.14, 0.14], [0.15, -1.49, -0.58], [0.1, -0.57, -1.16]]}], "infrared_active_frequencies_cm-1": [91, 112, 233, 234, 265, 293, 541, 541], "permittivity_that_each_adds": [2.72, 1.22, 0.0, 0.13, 0.05, 0.12, 0.24, 0.44], "other_optical_frequencies_cm-1": [90, 149, 219, 231, 534, 612], "highest_polar_longitudinal_frequency_cm-1": 615}, "ground_state": {"method": "r²SCAN", "program": "dft", "energy_above_hull_meV_per_atom": 0, "magnetic_order": "ferromagnetic", "kind_of_order_is_decided_in_this_method": false}, "notes_on_the_results": {"notes": ["Of the 4.93 that the ions add to the mean permittivity, 2.72 comes from the vibration at 91 cm⁻¹ (kinetic energy 68% Ba, 21% Ir and 11% F), 1.22 from that at 112 cm⁻¹ (69% Ba, 19% Ir and 12% F) and 0.44 from that at 541 cm⁻¹ (82% F and 18% Ir). The polar vibrations' mean frequency, weighted by what each adds and taken over inverse squares, is 107 cm⁻¹.", "The lowest optical vibration's kinetic energy is 100% F, and the highest one's 100% F.", "Where the gap without exact exchange is narrow or closed, as it is here, HSE06's electronic permittivity can be far off.", "The structure's symmetry forbids piezoelectricity.", "For comparison, the crystal was relaxed again and calculated wholly in PBEsol, with a U of 2.5 eV on Ir. Its volume there is the same. That gives a mean electronic permittivity of 2.88 and a static one of 8.92, with the lowest vibration at 64 cm⁻¹. That relaxation, and any run in PBEsol with phonons or Berry phases, count in this record's times, but not in its values.", "The remaining notes are on the crystal's structure and ground state.", "Learned potentials relaxed some other structures of this formula and put them higher, and DFT didn't calculate them, so one may still be lower.", "The magnetic order is undecided, since the lowest states are too close to rank with confidence.", "A distortion to a lower symmetry strains the crystal by up to 2.4% and shifts atoms by up to 0.02 Å, which is averaged out in the structure that is given.", "Without a U, the gap in r²SCAN of a compound with moments on an open d shell can be several times too narrow."]}, "run_times": {"this_property": ["r²SCAN finite-difference Γ-point phonons with their ground state (8 atoms, 360 k-points, spin-polarised): 9.8 min on 16 vCPUs (AMD EPYC).", "r²SCAN single point with Berry-phase polarisation, 25 runs (8 atoms, 8×8×8 k-mesh, spin-polarised): 30 to 94 s each on 16 vCPUs (AMD EPYC), summing to 27 min.", "HSE06 single point (8 atoms, 75 k-points, spin-polarised): 24 s on 16 vCPUs (AMD EPYC).", "HSE06 DFPT permittivity and Born charges with their ground state (8 atoms, 75 k-points, spin-polarised): 9.2 min on 16 vCPUs (AMD EPYC).", "PBEsol+U single point, 4 runs (8 atoms, spin-polarised): from 8 s (48 k-points, light settings) to 11 s (96 k-points) on 4 vCPUs (AMD EPYC), summing to 36 s.", "PBEsol+U search for the lowest filling of the orbitals, 2 runs (8 atoms, 3×3×3 k-mesh, spin-polarised, light settings): 5 to 23 s each on 4 vCPUs (AMD EPYC).", "PBEsol+U relaxation, 2 runs (8 atoms, spin-polarised): 15 s (96 k-points, 10 steps) and 16 s (360 k-points, 2 steps) on 16 vCPUs (AMD EPYC).", "PBEsol+U single point with band energies, 2 runs (8 atoms, 360 k-points, spin-polarised): 13 s (bands at 60 k-points) and 20 s (bands at 307 k-points) on 16 vCPUs (AMD EPYC).", "PBEsol+U DFPT Γ-point phonons, permittivity and Born charges with their ground state (8 atoms, 240 k-points, spin-polarised): 4.4 min on 16 vCPUs (AMD EPYC).", "Together these used 14 vCPU-hours."]}}